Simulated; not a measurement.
{"step": "WO(N(CH3)2)* → W(N(CH3)2)* + O*", "face": "W(110)", "about": "Part of a network of reactions for the thermal atomic layer deposition of W on itself. The slab was cut from the crystal at rev-vdW-DF2's lattice (a = 3.172 Å), and is 6.7 Å thick, with its lowest 50% of atoms held. In rev-vdW-DF2's tests of this slab with Cl, CO and an adatom, a finer k-mesh than the energies' moved an energy of adsorption by up to 0.04 eV (2.1%), a wider cell (where the site was the same) by 0.010 eV (0.5%), and more held layers by 0.02 eV (0.8%), where the percentages are of those energies' mean size.", "method": "Plane-wave PAW DFT in our DFT code. rev-vdW-DF2 made the structures and vibrations, from starts that learned potentials proposed, and r²SCAN+rVV10, optB88-vdW and RPBE are single points on those structures. optB88-vdW is close kin to rev-vdW-DF2, so their agreement shows little, and RPBE has no dispersion, so it binds large fragments too weakly. A star marks what is adsorbed. Each fragment is alone in its cell on a clean face, where a film that grows is crowded and rough. Energies are electronic, with no zero-point energy unless they say so. The slab is W64, with its lowest 32 atoms held, in a cell of 1.14 nm² by 25 Å, with a dipole correction. Its k-mesh is 3×3 for structures and 3×3 for energies, which are extrapolated from a Gaussian smearing of 0.2 eV. Each energy had a search for lower electronic states. rev-vdW-DF2's also tested for a magnet, and the other methods have spin only where it found one. Wavenumbers are with the slab held still, so by the reduced mass the stretch of a bond to one of its atoms is too low, by up to about half where that atom is much the lighter. Reactants and products are each at their lowest found, and apart, from runs that aren't among those timed here. Atoms count as bonded within 1.22 times the sum of their covalent radii plus 0.1 Å, and hollows of different stacking aren't told apart.", "search": "The learned potential PET-MAD began 18 scans and 40 guesses with the bonds half made, and refined the lowest, which it also tried at 24 other places. Another learned potential climbed from 32 copies of the lowest tops. DFT tried 4 of the lowest paths, and a lower one may exist. Moves between sites and conformers are taken to be faster than the step. One calculator jumped between all these structures, which is the likely cause of any warning on its trajectory's energy.", "known_errors": ["Against 15 barriers of small molecules on Ru, Rh, Ir and NiAl, derived from measurements (three are those of functionals that match molecular beams, one of them RPBE), the mean absolute error was 0.41 eV (46% of the mean size) in rev-vdW-DF2, 0.50 (55%) in r²SCAN+rVV10, 0.35 (39%) in optB88-vdW and 0.16 (18%) in RPBE. On average rev-vdW-DF2 put the 7 from the gas 0.56 eV (77%) too low, the 5 splittings on the surface 0.29 eV (31%) too low and the 3 recombinations 0.28 eV (22%) too high. In rev-vdW-DF2, 29 differences between them of over 0.2 eV (0.87 on average) were 58% off, and 86% had the right sign. So rev-vdW-DF2 missed our pass mark (0.2 eV and 25%, with differences under 50% off and 85% right in sign). RPBE met it. Trends between faces are barely tested. No measured case had a halogen, a precursor or a large ligand, or was on Mo or a silicide.", "In all 26 whole reactions that were checked against tabulated enthalpies (of metal halides, carbonyls and RuO₄), all four methods put the way from the gaseous precursor to the film too far uphill, by a mean 1.6 to 1.9 eV a molecule (47% to 57% of the mean size). Their spread doesn't show this error, and how it's shared among the steps is unknown.", "A random 162 steps were searched again on PET-MAD alone, about three times as hard and from another seed. In rev-vdW-DF2 its top was over 0.1 eV lower (about 14% of a typical barrier) in 24, and that much higher in 11. Only 10 of the lower ones were converged saddles that lead to the products, and those were at most 0.5 eV lower.", "As a test of the program alone, VASP made r²SCAN+rVV10 single points on the same structures for 1099 steps of smaller fragments without spin. Its barriers differed from our DFT code's by a mean 0.004 eV (0.6% of their mean size), and by at most 0.03."], "outcome": "The top is a saddle that was converged on DFT's forces, with a negative curvature along its mode. DFT relaxations from its two sides gave the structures before and after it. Those could stop at 0.05 eV/Å, so either may be a shelf and no true minimum.", "top_above_the_reactants_eV": {"rev-vdW-DF2": 1.18, "r²SCAN+rVV10": 1.21, "optB88-vdW": 1.2, "RPBE": 1.32, "range": "0.14 eV, 11% of their mean size (0.03 eV without RPBE)"}, "reaction_energy_eV": {"rev-vdW-DF2": 0.39, "r²SCAN+rVV10": 0.36, "optB88-vdW": 0.43, "RPBE": 0.51, "range": "0.15 eV, 36% of their mean size (0.07 eV without RPBE)", "signs": "agree"}, "rates": {"about": "By transition-state theory, at kT/h over the highest in free energy of the top and the two sides, with no tunnelling, diffusion or count of equivalent paths. Where two fragments meet, a constant is per site, and is to be multiplied by both coverages. The adsorbate's atoms vibrate harmonically on a rigid slab, with imaginary modes and those under 50 cm⁻¹ raised to that, which understates the entropy of what is loosely bound.", "°C": [200, 300, 400], "forward": {"rev-vdW-DF2_zero_point_change_to_the_top_eV": -0.03, "rev-vdW-DF2_prefactor_over_the_top_at_300_°C_per_s": "9.9e+12", "log10_rate_constant_per_s": {"rev-vdW-DF2": [0.7, 2.9, 4.4], "r²SCAN+rVV10": [0.5, 2.7, 4.3], "optB88-vdW": [0.6, 2.8, 4.3], "RPBE": [-0.8, 1.7, 3.4], "range": [1.5, 1.2, 1.0], "range_without_RPBE": [0.2, 0.2, 0.1]}}, "backward": {"rev-vdW-DF2_zero_point_change_to_the_top_eV": -0.02, "rev-vdW-DF2_prefactor_over_the_top_at_300_°C_per_s": "4.6e+12", "log10_rate_constant_per_s": {"rev-vdW-DF2": [4.4, 5.8, 6.9], "r²SCAN+rVV10": [3.8, 5.4, 6.5], "optB88-vdW": [4.6, 6.0, 7.1], "RPBE": [4.1, 5.7, 6.7], "range": [0.8, 0.6, 0.6], "range_without_RPBE": [0.8, 0.6, 0.6]}}}, "in_rev-vdW-DF2": {"apart": {"WO(N(CH3)2)*": "W to 4 W; N to 1 W; O to 1 W", "W(N(CH3)2)*": "W to 4 W; N to 1 W", "O*": "O to 3 W"}, "along_the_path": {"before": {"eV_against_the_top_on_the_structures_mesh": -0.64, "parting_W1–O11_Å": 2.1, "bonded": "W to 4 W; N to 1 W; O to 3 W"}, "top": {"eV_against_the_top_on_the_structures_mesh": 0.0, "parting_W1–O11_Å": 2.53, "bonded": "W to 4 W; N to 1 W; O to 2 W"}, "after": {"eV_against_the_top_on_the_structures_mesh": -0.7, "parting_W1–O11_Å": 3.69, "bonded": "W to 4 W; N to 1 W; O to 3 W"}}, "at_the_top": {"bonds_to_the_slab_Å": {"W1–W(s)": [2.42, 2.58, 2.88, 2.89], "N6–W(s)": [2.23], "O11–W(s)": [2.05, 2.09]}, "own_bonds_Å": {"W1–N6": 2.1, "C2–N6": 1.48, "N6–C7": 1.49, "W1–O11": 2.53}, "bader_charge_e": -1.26, "bader_charges_e": {"W1": 0.36, "C2": 0.3, "N6": -1.11, "C7": 0.26, "O11": -1.13}, "work_function_eV": {"clean": 5.02, "with_it": 4.11}, "d_band_centre_of_the_bonded_atoms_when_clean_eV": 0.0, "largest_move_of_a_slab_atom_Å": 0.21, "wavenumbers_cm-1": "253i 58 80 103 151 164 182 214 266 276 293 304 430 445 499 873 984 1052 1088 1108 1177 1364 1387 1405 1415 1427 1428 2878 2882 2941 2943 2978 2993", "structure_Å": "W1 0.00 0.00 1.89; C2 -2.84 0.04 3.14; H3 -3.80 0.58 3.19; H4 -2.99 -0.92 2.62; H5 -2.49 -0.16 4.16; N6 -1.84 0.86 2.41; C7 -1.58 2.08 3.22; H8 -2.48 2.72 3.22; H9 -1.35 1.80 4.27; H10 -0.75 2.66 2.81; O11 2.47 -0.22 1.40; W(s) -1.09 -1.46 0.06; W(s) -2.06 1.13 0.21; W(s) 1.62 -1.52 0.06; W(s) 0.67 1.26 -0.06; W(s) 3.42 1.12 0.11"}}, "run_times": ["a search for a fragment's poses with the learned potential PET-MAD (75 atoms): 553 s on 16 vCPUs (AMD EPYC).", "a search for a step's saddles with the learned potential PET-MAD (75 atoms): 778 s on 16 vCPUs (Intel Xeon).", "rev-vdW-DF2 search for a saddle and its ends in our DFT code, with the learned potential PET-MAD choosing the steps, 2 runs (75 atoms): 968 to 16,147 s each on 16 vCPUs (AMD EPYC, Intel Xeon).", "rev-vdW-DF2 relaxation of a slab in our DFT code (64 atoms): 78 s on 16 vCPUs (Intel Xeon).", "rev-vdW-DF2 single point on a slab in our DFT code, with a search for lower electronic states, 3 runs (64 to 75 atoms): 122 to 1,156 s each on 16 vCPUs (AMD EPYC, Intel Xeon).", "r²SCAN+rVV10 single point on a slab in our DFT code, with a search for lower electronic states, 2 runs (64 to 75 atoms): 151 to 316 s each on 16 vCPUs (AMD EPYC, Intel Xeon).", "optB88-vdW single point on a slab in our DFT code, with a search for lower electronic states, 2 runs (64 to 75 atoms): 45 to 97 s each on 16 vCPUs (AMD EPYC).", "RPBE single point on a slab in our DFT code, with a search for lower electronic states, 2 runs (64 to 75 atoms): 29 to 49 s each on 16 vCPUs (AMD EPYC).", "searches for saddles and their ends with a learned potential, and not DFT (75 atoms): 26 s on one shared H100.", "rev-vdW-DF2 force constants of an adsorbate by finite differences in our DFT code, 2 runs (75 atoms): 1,373 to 1,751 s each on 16 vCPUs (Intel Xeon)."]}